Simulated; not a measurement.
{"formula": "LaInO3", "space_group": "Pnma", "property": "electric field gradients and quadrupole couplings", "method": {"name": "r²SCAN", "program": "dft", "known_error": "In our tests on 74 crystals, 83 quadrupole couplings of various elements lay typically 10% from the measured ones, and within 25% four times in five, though small ones can be far off."}, "notes": ["The gradients are for atoms at rest. Vzz is the tensor's principal value of largest size. A coupling is the size of eQVzz/h, for the isotope's tabulated quadrupole moment Q (Stone, IAEA, INDC(NDS)-0833, 2021). A site's number counts its element's sites in the structure's order.", "Spin–orbit coupling is left out, which can move the gradients at and beside In. In our tests it moved some heavy elements' by next to nothing, and Bi's in Bi₂Se₃ by over half.", "The remaining notes are on the crystal's structure and ground state.", "The gap in r²SCAN is typically 20 to 30% too narrow, by our tests."], "caution": "Some of these results are doubtful; see the notes after them.", "values": {"sites": {"La": {"Vzz_1e21_V_per_m2": -13.8, "asymmetry": 0.28, "isotope": "139La", "quadrupole_coupling_size_MHz": 68.6, "highest_NQR_line_MHz": 14.6}, "In": {"Vzz_1e21_V_per_m2": 2.06, "asymmetry": 0.82, "Vzz_axis": "at 75° to its shortest bond (to O)", "isotope": "115In", "quadrupole_coupling_size_MHz": 38.5, "highest_NQR_line_MHz": 6.06}, "O1": {"Vzz_1e21_V_per_m2": 5.4, "asymmetry": 0.12, "isotope": "17O", "quadrupole_coupling_size_MHz": 3.34, "highest_NQR_line_MHz": 0.999}, "O2": {"Vzz_1e21_V_per_m2": 5.35, "asymmetry": 0.29, "isotope": "17O", "quadrupole_coupling_size_MHz": 3.31, "highest_NQR_line_MHz": 0.977}}}, "structure": {"cell": {"a": 5.949, "b": 8.252, "c": 5.734}, "sites": [["La", "4c", 0.0533, 0.25, 0.4845], ["In", "4a", 0, 0, 0], ["O", "4c", 0.4552, 0.25, 0.6129], ["O", "8d", 0.1984, 0.5598, 0.6961]], "relaxed_in": "r²SCAN", "starting_structure": "a measured one from the Crystallography Open Database"}, "ground_state": {"method": "r²SCAN", "program": "dft", "energy_above_hull_meV_per_atom": 0, "magnetic_order": "none"}, "notes_on_the_results": {"notes": ["By Löwdin's projections, In's p orbital along the axis of Vzz holds 0.41 electrons, and the two across it 0.43 each on average. These counts move charge from anions to cations, so they compare only between sites with like neighbours, and to about 0.03 electron. So small an imbalance says little about the gradient.", "Where the asymmetry is near 1, Vzz's sign and axis say little.", "The remaining notes are on the crystal's structure and ground state.", "Only estimates put some other structures of this formula higher, so one may still be lower. They rest partly on a stored DFT result in the DFT code's r²SCAN, and partly on structures that a learned potential relaxed, and DFT didn't."]}, "run_times": {"this_property": ["r²SCAN single point with electric field gradients (20 atoms, 150 k-points): 13 s on 4 vCPUs (AMD EPYC).", "r²SCAN single point (20 atoms, 150 k-points): 29 s on 4 vCPUs (AMD EPYC).", "Together these used 2.8 vCPU-minutes."]}}